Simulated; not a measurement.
{"material": "amorphous AlTaO₄ on monolayer MoS₂", "family": "amorphous insulators on monolayer channels", "design": {"channel": "MoS2", "host": "Ta", "guest": "Al", "share": 0.5, "nitrogen": 0}, "what": "one periodic stack of amorphous AlTaO₄ and monolayer MoS₂, with two interfaces", "formula": "Al20Mo12Ta20H8O84S24", "method": "A stack is periodic, with one perfect trigonal prismatic sheet of 12 formula units between the two faces of a film of the insulator. The film was melted and quenched alone by the learned potential PET-MAD, with every mass set to 25 u, and four hydrogens on each face, which extra anions balance (two H₂O in an oxide). Restraints kept it within 21 Å, the anions apart, and each hydrogen on an anion near its face. That potential, with D3's dispersion, laid the sheet on the film and set the stack's height. Then r²SCAN+rVV10 relaxed its atoms for up to about eight steps at Γ, and r²SCAN at one other k-point lined up the sheet and the film's middle by the potentials at their atoms. The insulator's edges are medians over 6 cells of the glass alone, which PET-MAD quenched and r²SCAN relaxed. They are from PBE0 with 1/ε∞ of exact exchange, in one snapshot of PET-MAD's zero-point and 300 K vibrations. The sheet is cut from the 2H crystal, as r²SCAN+rVV10 relaxes that. Its edges are the free sheet's in HSE06, each moved as spin–orbit coupling moves r²SCAN's. The code is our DFT code, but for the crystal, the spin–orbit shifts and the glass's ε∞, which are VASP's.", "check_against_measurements": {"summary": "This method failed its check, against 20 barriers for holes by photoemission on MoS₂ and WS₂ of one or more layers. A change of insulator was 1.31 eV off (root mean square), where 0.5 was allowed and predicting no change gives 1.28. The values were 1.0 eV off, and the worst, one each of TiO₂ and ZnO, 2.5 eV. Three changes of channel on silica were 0.95 eV off, against 0.57. Six conduction edges by internal photoemission were from 0.4 eV too low to 1.4 eV too high. These figures are from before hydrogen was tethered to the anions in the melt. The channel's gap, which the barrier for electrons subtracts, is unchecked, as are the density, the permittivity and the bonds.", "properties": {}}, "caveats": ["The barriers rest on the dipoles of the film's faces, which the potential and the assumed amount of hydrogen set, and the standard errors leave that out. The potential feels no long-range field, and nothing keeps a film unpolarised. So a stack's barriers are for the film's middle, between faces whose own can differ by 2 eV. An insulator that is grown on a sheet may meet it quite differently, and its screening of the sheet's gap isn't included.", "A stack has a gap if r²SCAN gives it over 0.3 eV at its one k-point. The others are averaged in, and the mean is unsound if they are the majority.", "By our own rule, a cell is partly crystallised if its cations' strongest Bragg peak is over half a perfect crystal's. Glassy ones have 0.15 to 0.4 of it, and some lie between.", "The hybrid's gaps of these glasses can miss those of real films by about 2 eV either way. Silica's is 9.9 eV against a measured 8.9 (Afanas'ev and Stesmans, 2000).", "The quick quench leaves defects in some films, such as molecules of water, or silicon with under four anions."], "against_photoemission": "This very pair wasn't compared. In the check's Al₂O₃ on monolayer MoS₂, the insulator's conduction edge over the channel's valence edge is 0.31 eV above one group's measured value, and the barrier for holes is 0.61 eV below one group's measured value. In the check's Al₂O₃ on multilayer MoS₂, the barrier for holes is within 0.1 eV of the median of 2 series of measurements (whose values span 0.0 eV). In the check's Al₀.₅₇Hf₀.₄₃O₁.₇₂ on multilayer MoS₂, the barrier for holes is 0.18 eV below one group's measured value. In the check's Al₀.₇₁Hf₀.₂₉O₁.₆₅ on multilayer MoS₂, the barrier for holes is 0.25 eV below one group's measured value. This design may miss by another amount.", "this_stack": {"electron_barrier_ev": 0.841, "hole_barrier_ev": 3.432, "r2scan_gap_at_one_k_point_ev": 2.125}, "mean_of_all_stacks": {"electron_barrier_ev": 1.552, "hole_barrier_ev": 2.721, "percent_with_a_gap": 100.0}, "partly_crystallised": false, "strongest_bragg_peak_of_the_cations": 0.274, "closest_pair_across_without_hydrogen": {"atoms": "S–O", "angstrom": 2.84}, "hydrogens_on_no_anion": 0, "oxygens_with_two_or_more_hydrogens": 1, "quench_ps": 14.1, "structure_from_learned_potential": {"lattice_angstrom": [[11.0, 0.0, 0.0], [-5.5, 9.526, 0.0], [0.0, 0.0, 27.432]], "sites_fractional": [["Mo", 0.1711, 0.6821, 0.0564], ["S", 0.8382, 0.3491, 0.9993], ["S", 0.84, 0.353, 0.112], ["Mo", 0.3383, 0.0159, 0.0568], ["S", 0.0057, 0.6842, 0.9991], ["S", 0.0036, 0.6837, 0.1121], ["Mo", 0.1719, 0.1824, 0.0565], ["S", 0.8385, 0.8499, 0.0002], ["S", 0.8387, 0.8493, 0.1135], ["Mo", 0.3386, 0.5159, 0.0562], ["S", 0.0051, 0.1816, 0.9999], ["S", 0.0059, 0.1839, 0.1133], ["Mo", 0.505, 0.8488, 0.0571], ["S", 0.1723, 0.516, 0.9994], ["S", 0.1721, 0.5154, 0.1128], ["Mo", 0.5043, 0.3492, 0.0567], ["S", 0.1726, 0.0164, 0.9998], ["S", 0.1711, 0.0161, 0.1132], ["Mo", 0.6709, 0.683, 0.0567], ["S", 0.3384, 0.349, 0.9999], ["S", 0.3378, 0.3495, 0.1131], ["Mo", 0.8387, 0.0159, 0.057], ["S", 0.5049, 0.6834, 0.0], ["S", 0.504, 0.682, 0.1134], ["Mo", 0.672, 0.1831, 0.0566], ["S", 0.3395, 0.8493, 0.0005], ["S", 0.3372, 0.8484, 0.1136], ["Mo", 0.8381, 0.5172, 0.0555], ["S", 0.5053, 0.1832, 0.0002], ["S", 0.5054, 0.1833, 0.1133], ["Mo", 0.0052, 0.8502, 0.0562], ["S", 0.6696, 0.5161, 0.9999], ["S", 0.6718, 0.5161, 0.113], ["Mo", 0.0057, 0.3496, 0.0561], ["S", 0.6717, 0.0154, 0.0004], ["S", 0.672, 0.0168, 0.1135], ["Al", 0.2067, 0.9593, 0.3051], ["O", 0.1985, 0.8263, 0.7155], ["O", 0.8703, 0.4204, 0.5732], ["Ta", 0.2814, 0.3367, 0.8015], ["O", 0.3888, 0.0053, 0.8963], ["Ta", 0.4531, 0.3688, 0.6822], ["O", 0.8466, 0.021, 0.351], ["O", 0.1604, 0.3863, 0.57], ["O", 0.8467, 0.8639, 0.7307], ["O", 0.6965, 0.6373, 0.5367], ["Ta", 0.5924, 0.168, 0.5429], ["O", 0.2854, 0.5721, 0.3752], ["O", 0.602, 0.3632, 0.5456], ["Al", 0.0561, 0.3181, 0.4401], ["Ta", 0.062, 0.0283, 0.4728], ["Ta", 0.3404, 0.8099, 0.5699], ["O", 0.1985, 0.742, 0.8061], ["O", 0.6102, 0.2409, 0.8322], ["O", 0.0912, 0.1554, 0.6453], ["O", 0.5148, 0.0775, 0.3753], ["O", 0.8635, 0.2595, 0.2057], ["O", 0.925, 0.4727, 0.2858], ["O", 0.433, 0.6988, 0.8596], ["O", 0.6242, 0.3562, 0.6829], ["O", 0.155, 0.9406, 0.4494], ["O", 0.104, 0.6593, 0.4334], ["O", 0.6136, 0.1799, 0.6114], ["O", 0.2154, 0.8668, 0.3543], ["Ta", 0.74, 0.8566, 0.3913], ["O", 0.1206, 0.0597, 0.3143], ["O", 0.2749, 0.6794, 0.2796], ["O", 0.7439, 0.1869, 0.5093], ["Ta", 0.6237, 0.8387, 0.8516], ["O", 0.706, 0.5242, 0.8798], ["Al", 0.3648, 0.842, 0.6983], ["O", 0.1042, 0.8203, 0.2633], ["Ta", 0.3326, 0.6938, 0.7988], ["O", 0.7211, 0.9051, 0.518], ["Ta", 0.4942, 0.0467, 0.8382], ["O", 0.9919, 0.1557, 0.7366], ["O", 0.6046, 0.7096, 0.4405], ["Al", 0.6188, 0.405, 0.8336], ["O", 0.4826, 0.5819, 0.2976], ["O", 0.9669, 0.1559, 0.4751], ["O", 0.37, 0.8108, 0.635], ["O", 0.247, 0.4857, 0.8045], ["O", 0.2352, 0.2096, 0.4735], ["O", 0.7033, 0.7726, 0.8971], ["Al", 0.2006, 0.8374, 0.4146], ["Ta", 0.0444, 0.4781, 0.6021], ["O", 0.5885, 0.5767, 0.7026], ["Al", 0.7815, 0.0638, 0.4834], ["O", 0.942, 0.6909, 0.5668], ["O", 0.3668, 0.7078, 0.7318], ["O", 0.5421, 0.8329, 0.3573], ["Ta", 0.3987, 0.6715, 0.3242], ["O", 0.6291, 0.9995, 0.8772], ["O", 0.7305, 0.7364, 0.3448], ["O", 0.8846, 0.5837, 0.3721], ["O", 0.0224, 0.3535, 0.651], ["Al", 0.0638, 0.8648, 0.577], ["O", 0.8955, 0.9084, 0.4331], ["Al", 0.0438, 0.7382, 0.6793], ["O", 0.2285, 0.8873, 0.5625], ["O", 0.4217, 0.4753, 0.514], ["Ta", 0.9893, 0.0091, 0.7755], ["Al", 0.9639, 0.1871, 0.6775], ["O", 0.4272, 0.6992, 0.5327], ["O", 0.4416, 0.3724, 0.8333], ["O", 0.1883, 0.6146, 0.555], ["O", 0.0679, 0.6212, 0.6426], ["O", 0.346, 0.1779, 0.6656], ["O", 0.0718, 0.8883, 0.642], ["O", 0.6803, 0.7994, 0.2461], ["Ta", 0.0908, 0.6463, 0.2602], ["Ta", 0.7956, 0.5322, 0.5384], ["O", 0.144, 0.0242, 0.7345], ["O", 0.7061, 0.4946, 0.7776], ["O", 0.6785, 0.9863, 0.4308], ["O", 0.637, 0.7164, 0.797], ["O", 0.4492, 0.1533, 0.4983], ["O", 0.1115, 0.2483, 0.3918], ["O", 0.5001, 0.8934, 0.8003], ["Ta", 0.3907, 0.2864, 0.516], ["O", 0.7165, 0.1772, 0.2943], ["O", 0.7942, 0.3039, 0.7227], ["O", 0.8374, 0.5231, 0.4759], ["O", 0.3443, 0.0227, 0.7996], ["O", 0.7408, 0.567, 0.2724], ["Al", 0.1653, 0.0566, 0.6725], ["Al", 0.2427, 0.6261, 0.4296], ["O", 0.5888, 0.3034, 0.2426], ["Ta", 0.7257, 0.6767, 0.7478], ["Al", 0.7934, 0.5028, 0.3212], ["O", 0.3408, 0.3421, 0.7378], ["O", 0.3785, 0.081, 0.2868], ["O", 0.8227, 0.988, 0.8186], ["Al", 0.9292, 0.5214, 0.4214], ["O", 0.6321, 0.3575, 0.3401], ["O", 0.2875, 0.2135, 0.5705], ["O", 0.8808, 0.6306, 0.7103], ["Al", 0.1806, 0.8889, 0.7771], ["Ta", 0.6626, 0.1682, 0.6774], ["O", 0.0872, 0.6082, 0.199], ["O", 0.3582, 0.8178, 0.432], ["O", 0.0297, 0.9681, 0.5361], ["Al", 0.8784, 0.293, 0.2672], ["Ta", 0.03, 0.1529, 0.3348], ["O", 0.9455, 0.3733, 0.4205], ["Al", 0.7707, 0.4479, 0.7246], ["Al", 0.6704, 0.6712, 0.2841], ["Al", 0.2149, 0.2932, 0.6078], ["O", 0.3736, 0.4247, 0.6341], ["Ta", 0.5577, 0.1782, 0.3167], ["Al", 0.2779, 0.5159, 0.5273], ["O", 0.0214, 0.8671, 0.8027], ["O", 0.1277, 0.1675, 0.82], ["O", 0.7828, 0.1016, 0.6633], ["Al", 0.5169, 0.94, 0.4027], ["Ta", 0.6012, 0.7166, 0.5076], ["O", 0.501, 0.9685, 0.5445], ["O", 0.202, 0.48, 0.4681], ["O", 0.507, 0.0174, 0.7043], ["O", 0.0174, 0.2714, 0.2902], ["H", 0.6396, 0.4078, 0.2481], ["H", 0.4963, 0.2755, 0.2304], ["H", 0.7678, 0.2195, 0.1951], ["H", 0.7643, 0.8664, 0.2297], ["H", 0.8421, 0.0791, 0.83], ["H", 0.4244, 0.9827, 0.9249], ["H", 0.7135, 0.491, 0.9115], ["H", 0.7107, 0.6869, 0.8932]]}, "structure_after_r2scan": {"lattice_angstrom": [[11.0, 0.0, 0.0], [-5.5, 9.526, 0.0], [0.0, 0.0, 27.432]], "sites_fractional": [["Mo", 0.1991, 0.7293, 0.0559], ["S", 0.8667, 0.3971, 0.9987], ["S", 0.8677, 0.3988, 0.1122], ["Mo", 0.3666, 0.0639, 0.056], ["S", 0.0334, 0.7304, 0.9986], ["S", 0.0332, 0.7316, 0.1124], ["Mo", 0.2003, 0.2305, 0.0553], ["S", 0.867, 0.8982, 0.9989], ["S", 0.8671, 0.8974, 0.1128], ["Mo", 0.3673, 0.5639, 0.0552], ["S", 0.0332, 0.2301, 0.9986], ["S", 0.0348, 0.2309, 0.1126], ["Mo", 0.5343, 0.8974, 0.0562], ["S", 0.2, 0.5635, 0.9986], ["S", 0.2015, 0.5629, 0.1122], ["Mo", 0.5333, 0.3969, 0.0556], ["S", 0.2006, 0.0637, 0.9986], ["S", 0.1998, 0.064, 0.1126], ["Mo", 0.7002, 0.7312, 0.0557], ["S", 0.3673, 0.3971, 0.9983], ["S", 0.3667, 0.3971, 0.1124], ["Mo", 0.8672, 0.0645, 0.056], ["S", 0.5339, 0.7317, 0.9989], ["S", 0.5333, 0.7299, 0.1128], ["Mo", 0.7004, 0.2305, 0.0559], ["S", 0.3674, 0.8963, 0.0], ["S", 0.366, 0.8962, 0.113], ["Mo", 0.8671, 0.5645, 0.0557], ["S", 0.5336, 0.2301, 0.9989], ["S", 0.5334, 0.2307, 0.1128], ["Mo", 0.0336, 0.8974, 0.0555], ["S", 0.7002, 0.5642, 0.9991], ["S", 0.6999, 0.564, 0.1126], ["Mo", 0.0339, 0.3969, 0.0557], ["S", 0.7004, 0.0639, 0.9991], ["S", 0.7005, 0.0638, 0.1131], ["Al", 0.2065, 0.9454, 0.3041], ["O", 0.1889, 0.812, 0.7155], ["O", 0.8626, 0.4054, 0.573], ["Ta", 0.2723, 0.3243, 0.8035], ["O", 0.3742, 0.0044, 0.8948], ["Ta", 0.4423, 0.3571, 0.6835], ["O", 0.8446, 0.9977, 0.3486], ["O", 0.1525, 0.3731, 0.5697], ["O", 0.8356, 0.8525, 0.731], ["O", 0.6936, 0.6262, 0.5319], ["Ta", 0.5841, 0.1548, 0.5433], ["O", 0.2822, 0.5684, 0.3728], ["O", 0.5969, 0.3522, 0.5453], ["Al", 0.0522, 0.3042, 0.4404], ["Ta", 0.0533, 0.0155, 0.4732], ["Ta", 0.3304, 0.796, 0.5704], ["O", 0.1915, 0.7319, 0.8067], ["O", 0.6017, 0.231, 0.8316], ["O", 0.081, 0.1402, 0.6452], ["O", 0.5141, 0.0679, 0.3742], ["O", 0.8811, 0.2525, 0.2067], ["O", 0.92, 0.4565, 0.2862], ["O", 0.4243, 0.6887, 0.8607], ["O", 0.613, 0.343, 0.6837], ["O", 0.1478, 0.9294, 0.4496], ["O", 0.1019, 0.6488, 0.4331], ["O", 0.6059, 0.1694, 0.612], ["O", 0.214, 0.8589, 0.3552], ["Ta", 0.7311, 0.8423, 0.3913], ["O", 0.1237, 0.0486, 0.313], ["O", 0.2691, 0.6557, 0.2764], ["O", 0.7325, 0.1719, 0.5084], ["Ta", 0.6143, 0.83, 0.8528], ["O", 0.7014, 0.5163, 0.8794], ["Al", 0.3559, 0.8291, 0.699], ["O", 0.1029, 0.8044, 0.2637], ["Ta", 0.3244, 0.6822, 0.7998], ["O", 0.7094, 0.8932, 0.5183], ["Ta", 0.4838, 0.0374, 0.8388], ["O", 0.9845, 0.1426, 0.7363], ["O", 0.5904, 0.6992, 0.4411], ["Al", 0.6094, 0.3945, 0.8346], ["O", 0.461, 0.5366, 0.3052], ["O", 0.9594, 0.1444, 0.4767], ["O", 0.3597, 0.7971, 0.6355], ["O", 0.2388, 0.4737, 0.8056], ["O", 0.2261, 0.1988, 0.4758], ["O", 0.6981, 0.7624, 0.8954], ["Al", 0.1981, 0.828, 0.4153], ["Ta", 0.0358, 0.4643, 0.6021], ["O", 0.5802, 0.5662, 0.7023], ["Al", 0.7734, 0.0504, 0.483], ["O", 0.9296, 0.6755, 0.5696], ["O", 0.3589, 0.696, 0.7327], ["O", 0.5376, 0.8188, 0.3571], ["Ta", 0.3989, 0.6564, 0.3209], ["O", 0.6157, 0.9893, 0.878], ["O", 0.7145, 0.7083, 0.3493], ["O", 0.8794, 0.5693, 0.3721], ["O", 0.0141, 0.3386, 0.6508], ["Al", 0.0532, 0.8502, 0.5774], ["O", 0.8839, 0.8939, 0.4352], ["Al", 0.0339, 0.7237, 0.6794], ["O", 0.2165, 0.871, 0.5621], ["O", 0.4157, 0.4657, 0.5156], ["Ta", 0.9795, 0.9969, 0.7764], ["Al", 0.9541, 0.1721, 0.6773], ["O", 0.4172, 0.6871, 0.5337], ["O", 0.4327, 0.3613, 0.8354], ["O", 0.1776, 0.6002, 0.5545], ["O", 0.0594, 0.6076, 0.6426], ["O", 0.3361, 0.1661, 0.6666], ["O", 0.0636, 0.8753, 0.6423], ["O", 0.6186, 0.7607, 0.2596], ["Ta", 0.0859, 0.6292, 0.2588], ["Ta", 0.7896, 0.5194, 0.5375], ["O", 0.1334, 0.0095, 0.7349], ["O", 0.6942, 0.4834, 0.778], ["O", 0.6752, 0.9762, 0.4292], ["O", 0.6234, 0.7055, 0.7966], ["O", 0.438, 0.1389, 0.5003], ["O", 0.1018, 0.223, 0.3942], ["O", 0.4916, 0.8826, 0.8009], ["Ta", 0.3832, 0.2755, 0.517], ["O", 0.7148, 0.1581, 0.2937], ["O", 0.7835, 0.2918, 0.7235], ["O", 0.8382, 0.5112, 0.4759], ["O", 0.336, 0.0108, 0.7981], ["O", 0.7376, 0.5574, 0.2728], ["Al", 0.1561, 0.0433, 0.6731], ["Al", 0.2418, 0.6168, 0.4284], ["O", 0.5985, 0.2911, 0.2411], ["Ta", 0.7147, 0.666, 0.7485], ["Al", 0.7918, 0.49, 0.3205], ["O", 0.3324, 0.3296, 0.7396], ["O", 0.3795, 0.0617, 0.2849], ["O", 0.8119, 0.9786, 0.8183], ["Al", 0.9282, 0.5098, 0.4209], ["O", 0.6291, 0.3437, 0.3377], ["O", 0.2829, 0.2038, 0.5721], ["O", 0.8712, 0.6172, 0.7103], ["Al", 0.1712, 0.8768, 0.7767], ["Ta", 0.6534, 0.1556, 0.6781], ["O", 0.0721, 0.5939, 0.1973], ["O", 0.3559, 0.8092, 0.4324], ["O", 0.0204, 0.9543, 0.5365], ["Al", 0.8774, 0.2784, 0.2677], ["Ta", 0.0289, 0.1357, 0.335], ["O", 0.9438, 0.3613, 0.4201], ["Al", 0.7589, 0.4356, 0.7253], ["Al", 0.6466, 0.6381, 0.2899], ["Al", 0.2055, 0.2807, 0.6085], ["O", 0.3603, 0.413, 0.6363], ["Ta", 0.5575, 0.1643, 0.3146], ["Al", 0.2695, 0.5042, 0.5272], ["O", 0.0084, 0.8505, 0.8015], ["O", 0.1178, 0.1528, 0.8203], ["O", 0.7731, 0.0881, 0.6638], ["Al", 0.5126, 0.928, 0.401], ["Ta", 0.591, 0.7041, 0.5077], ["O", 0.4916, 0.9555, 0.5459], ["O", 0.1994, 0.4691, 0.4669], ["O", 0.4974, 0.0044, 0.7046], ["O", 0.0146, 0.2569, 0.2927], ["H", 0.6392, 0.3943, 0.2453], ["H", 0.5199, 0.2554, 0.219], ["H", 0.81, 0.2536, 0.1869], ["H", 0.6874, 0.8414, 0.2416], ["H", 0.8301, 0.0712, 0.8276], ["H", 0.3921, 0.9729, 0.9257], ["H", 0.7151, 0.4909, 0.9116], ["H", 0.7031, 0.6749, 0.8926]]}, "definitions": "The barrier for holes is the channel's valence edge less the insulator's, and that for electrons is the insulator's conduction edge less the channel's. By our own rule, the glass's valence edge passes over one filled level for every 20 anions, which in oxides usually puts it 0.2 to 0.7 eV under the highest, and with nitrogen can put it further. Its conduction edge passes over up to as many empty levels that are spread over fewer than ten atoms.", "run_times": ["r²SCAN and HSE06 on the channel in our DFT code, 2 runs (3 to 12 atoms): 8 to 30 s each on 16 vCPUs (AMD EPYC, Intel Xeon).", "melt, quench and vibrations of the glass with PET-MAD, 6 runs (108 atoms): 1,697 to 1,790 s each on 4 vCPUs (AMD EPYC).", "r²SCAN relaxation of the glass in our DFT code, 6 runs (108 atoms): 125 to 575 s each on 16 vCPUs (AMD EPYC).", "levels of the glass in our DFT code, once with HSE06 and twice with dielectric-dependent PBE0, 6 runs (108 atoms): 189 to 618 s each on 16 vCPUs (AMD EPYC, Intel Xeon).", "melt and quench of the film with PET-MAD, 16 runs (132 atoms): 754 to 1,590 s each on 4 vCPUs (Intel Xeon).", "relaxation of the sheet on the film with PET-MAD and D3, 16 runs (168 atoms): 228 to 507 s each on 4 vCPUs (AMD EPYC, Intel Xeon).", "r²SCAN+rVV10 relaxation of the stack in our DFT code, 16 runs (168 atoms): 55 to 116 s each on 16 vCPUs (AMD EPYC, Intel Xeon)."]}